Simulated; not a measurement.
{"formula": "MgSnF4", "space_group": "P-1", "property": "band gap under pressure", "method": {"name": "r²SCAN, from cells of slightly less and more volume with the shape and atoms relaxed, at 0 K", "program": "dft", "known_error": "In our tests of r²SCAN on nine mostly stiff crystals without moments, the gap's dE/d ln V was on average 1.0 eV from the measured one and its dE/dP 7 meV per GPa, though a soft crystal's error per GPa can be many times that."}, "notes": ["The slopes leave out spin–orbit coupling, which can change them.", "The remaining notes are on the crystal's structure and ground state.", "The gap of a halide in r²SCAN is typically 25 to 35% too narrow, by our tests."], "caution": "The crystal's structure or ground state is in some doubt; see the notes after the results.", "values": {"gap_slope_with_pressure_meV_per_GPa": -75.7, "gap_slope_with_log_volume_eV": 2.71, "least_direct_gap_slope_with_log_volume_eV": 4.15, "hydrostatic_bulk_modulus_GPa": 35.8}, "structure": {"cell": {"a": 4.967, "b": 5.423, "c": 6.6, "alpha": 73.39, "beta": 71.06, "gamma": 89.87}, "sites": [["Mg", "1a", 0, 0, 0], ["Mg", "1e", 0.5, 0.5, 0], ["Sn", "2i", 0.231, 0.7337, 0.5722], ["F", "2i", 0.0183, 0.9669, 0.3066], ["F", "2i", 0.1864, 0.4475, 0.298], ["F", "2i", 0.2425, 0.3382, 0.8856], ["F", "2i", 0.3367, 0.8193, 0.8846]], "relaxed_in": "r²SCAN", "starting_structure": "a calculated one from the Alexandria database"}, "ground_state": {"method": "r²SCAN", "program": "dft", "energy_above_hull_meV_per_atom": 27, "band_gap_eV": 4.05, "band_gap_with_spin_orbit_eV": 4.02, "magnetic_order": "none"}, "notes_on_the_results": {"notes": ["With 2% less and more volume (steps of 0.02 in ln V), and the shape and atoms relaxed, the pressure changes by +0.77 and −0.66 GPa, which is a bulk modulus of 35.8 GPa. Each 1% of volume changes a by 0.27%, b by 0.27% and c by 0.32%, and the angles too.", "The r²SCAN gap changes by −54 meV when squeezed and by +54 meV when stretched, so dE/d ln V is 2.71 eV and dE/dP is −75.7 meV per GPa.", "The least direct gap changes by −83 meV when squeezed and by +83 meV when stretched, so its dE/d ln V is 4.15 eV and its dE/dP is −115.9 meV per GPa.", "The remaining notes are on the crystal's structure and ground state.", "Learned potentials relaxed some other structures of this formula and put them higher, and DFT didn't calculate them, so one may still be lower."]}, "run_times": {"this_property": ["r²SCAN relaxation in a fixed cell, 11 runs (12 atoms, 280 k-points): from 10 s (1 step) to 29 s (5 steps) on 16 vCPUs, summing to 3.6 min.", "r²SCAN single point with band energies, 3 runs (12 atoms, bands at 108 k-points): from 7 s (75 k-points) to 8 s (60 k-points) on 16 vCPUs (AMD EPYC), summing to 22 s.", "Together these used 64 vCPU-minutes."]}}